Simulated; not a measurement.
{"film": "amorphous SiBCN with 8% H", "guest": "Sn", "charge": "0", "method": "Plane-wave PAW DFT in our DFT code, at Γ, in fixed periodic cells with one added atom of the guest. Many starts were proposed by a learned potential, and r²SCAN found every structure here, with a cutoff of 330 eV, coarse grids and a held total spin. Energies are single points at those structures, with a free spin and the program's search for lower electronic states, in r²SCAN, r²SCAN+rVV10 and PBEsol at 570 eV, and in HSE06 and DD-PBE0 at 510 eV. (The cutoffs are smooth, and the program's warnings quote their upper ends, 10% higher.) Another method may prefer another site, spin or path than r²SCAN's. DD-PBE0 is PBE0 with 1/ε∞ of exact exchange, here 0.27. A full shell with a wide gap was tested for a magnetic state only in r²SCAN. There is no spin–orbit coupling, and no thermal or zero-point term. A cell's highest filled and lowest empty Kohn–Sham levels are given where they lie at the guest, shifted for its images, which can put them outside the gap.", "cells": "The film is modelled by 5 periodic cells, with no surface, which were chosen from 12 for a low energy and a wide gap. Each was built from chosen groups, with no dangling bond, by Wooten, Winer and Weaire's bond switching on our own rough springs, at a chosen 2.3 g/cm³, so its chemistry is assumed, and a deposited film has more defects. The learned potential PET-MAD-S 1.6 then relaxed each, with or without a brief anneal, and kept whichever of 20 or more local disturbances lowered it, and r²SCAN+rVV10 relaxed it to zero stress. This record uses 3 of them. Once relaxed, the first has a threefold Si, a twofold B and two threefold C, and the second a twofold N.", "check_against_measurements": "This film and charge haven't been checked. In the method's main check, which it missed, singly charged ions' barriers in SiO₂ and As₂Se₃ were about a quarter too low. Six looser comparisons were from 56% too low to 31% too high, and four disputed or doubtful measurements were missed by factors of 2 to 9.", "known_errors": "Cells' barriers scatter by a median 21% of their mean. A missed chain leaves a barrier too high, and a missed site too low. Searched twice as hard from another seed, 11 barriers under 2.8 eV moved by a mean of 7% (37% at worst). Higher ones are usually too high: 11 moved by a mean of 12% (39% at worst), mostly downwards. The RPA, at r²SCAN's structures, differed from 113 full shells' barriers by a mean of 4%, and VASP's r²SCAN from 14 barriers by 1%. In cells four times as large, 9 barriers at charge +1 moved by a mean of 1.4%, and 3 other saddles weren't found again. Real films have rarer and deeper traps, and other defects, than a few small cells do.", "film_alone": {"atoms_in_a_cell": {"Si": 28, "B": 24, "N": 54, "C": 8, "H": 10}, "density_g_per_cm3": 2.4, "r²SCAN_permittivity_at_Γ_as_a_median_of_three_cells": {"static": 6.78, "optical": 3.76}, "gap_at_Γ_eV": {"r²SCAN": 2.57, "r²SCAN+rVV10": 2.55, "PBEsol": 2.1, "HSE06": 3.32, "DD-PBE0": 4.23}, "flaws_summed_over_these_cells": {"Si with 3 bonds": 1, "Si with 5 bonds": 1, "B with 2 bonds": 1, "N with 4 bonds": 4, "C with 3 bonds": 2, "N with 2 bonds": 1, "B with 4 bonds": 2}}, "definitions": "A cell's barrier is the highest top on the lowest chain of hops found that takes the guest from its lowest site to a site at least 10 Å away, and counts from the lowest site. The search, in r²SCAN, pulled the guest from the low sites in many directions, ran elastic bands between some of them, converged the saddles that mattered, and relaxed to both sides of each. The other methods were run only at the first site and r²SCAN's one or two highest tops, so they can miss their own highest. It's that atom's own barrier, with no field and no other defect. The charge is the whole cell's, and the barrier has no correction for its images. The film's strain energy is that of its atoms as they stand, with the guest taken away, over the untouched film. Its lasting change compares the last site with the first, each emptied and relaxed. Two of the film's atoms count as bonded up to 0.33 Å over their covalent radii's sum, unless both are Si, Ge, B or P and they share two or more N, O or C neighbours. A bond is listed as broken or made only if their distance also changes by over 0.5 Å, and a metal's contacts with metals, Si or Ge aren't listed.", "this_charge's_mean_energy_over_the_stablest_at_mid-gap_eV": {"r²SCAN": 0.0, "HSE06": 0.0}, "methods_spread_percent_of_r²SCAN's": 7, "methods_agree_on_the_cells'_order": true, "by_cell": {"cell 1": {"search": "232 pulls and 38 bands met 66 sites and 14 converged saddles, in 10,131 force calls, until nothing was left to try.", "r²SCAN": {"lowest_site": {"film's_bonds_changed": {"broken": {"Si–N": 2}, "made": {"Si–Si": 1, "B–N": 2}}, "neighbours_Å": "N 2.19, N 2.31, N 2.38", "guest's_Bader_charge_e": 1.24, "cell's_moment_μB": 0, "film's_strain_energy_eV": 3.67, "atoms_within_3.6_Å_of_the_guest_xyz": "N -1.77 -0.86 0.96; N 0.39 -0.58 2.20; N -0.48 2.00 1.21; H 0.28 1.75 1.86; B -1.25 -0.46 2.44; N -2.48 -0.23 -1.46; B 1.75 -0.11 2.40; Si -3.10 -0.12 0.17; H 2.82 -0.58 -1.31; Si -1.94 -2.61 0.56; B -1.60 2.12 2.20; H 2.55 -1.83 1.52; Si 0.19 3.48 0.48; N -0.44 -3.38 0.90; N -1.83 0.87 2.92"}, "highest_top": {"distance_from_the_lowest_site_Å": 2.9, "film's_bonds_changed_since_then": {"broken": {"Si–N": 1}, "made": {"Si–N": 1}}, "neighbours_Å": "N 2.11, N 2.46", "guest's_Bader_charge_e": 1.24, "cell's_moment_μB": 0, "lowest_empty_level": {"over_the_film's_valence_edge_eV": 1.26, "share_on_the_guest": 0.51}, "film's_strain_energy_eV": 3.62, "atoms_within_3.6_Å_of_the_guest_xyz": "N -2.01 -0.53 0.36; N 1.00 -2.10 0.79; B -2.44 0.62 -0.41; B 1.16 -1.29 2.02; N -2.14 1.91 0.22; N 0.01 -1.08 2.87; N -2.01 -1.80 -1.90; Si -2.60 -2.03 -0.27; N -1.31 1.44 2.79; N 3.38 -1.01 -0.34; N 2.55 -0.90 2.30; Si -0.18 -3.45 0.94"}, "hops": [{"top_eV": 1.12, "neighbours_at_the_top_Å": "N 2.16, N 2.25", "next_site_eV": 0.67, "neighbours_there_Å": "N 2.24, N 2.26, N 2.32, B 2.73", "guest_moves_Å": 1.8, "film's_largest_move_Å": 1.1, "lesser_sites_passed": 1}, {"top_eV": 1.4, "neighbours_at_the_top_Å": "N 2.11, N 2.46", "next_site_eV": 0.87, "neighbours_there_Å": "N 2.29, N 2.38, N 2.41", "guest_moves_Å": 2.5, "film's_largest_move_Å": 0.4}, {"top_eV": 1.18, "neighbours_at_the_top_Å": "N 2.42, C 2.55, N 2.57", "next_site_eV": 0.48, "neighbours_there_Å": "N 2.43, C 2.48, N 2.65", "guest_moves_Å": 1.1, "film's_largest_move_Å": 0.9}, {"top_eV": 0.68, "neighbours_at_the_top_Å": "C 2.36, N 2.59", "next_site_eV": 0.46, "neighbours_there_Å": "N 2.24, C 2.31", "guest_moves_Å": 2.7, "film's_largest_move_Å": 0.2}, {"top_eV": 1.26, "neighbours_at_the_top_Å": "N 2.21", "next_site_eV": 0.38, "neighbours_there_Å": "N 2.32, N 2.38, N 2.40, N 2.45", "guest_moves_Å": 4.3, "film's_largest_move_Å": 0.6}], "film's_bonds_changed_at_the_end": {"made": {"B–N": 1}}, "lasting_change_in_the_film_eV": 0.0}}, "cell 2": {"search": "12 paths that a learned potential proposed, 1223 pulls (305 of them drawing together atoms of the film that had lost a bond) and 18 bands met 244 sites and 109 converged saddles, in 40,424 force calls, of which the last 7,205 gained little or nothing. It had gone on from a lower site that was found after it first ended.", "r²SCAN": {"lowest_site": {"film's_bonds_changed": {"broken": {"Si–N": 9, "Si–C": 1, "B–N": 3, "B–C": 1}, "made": {"Si–N": 8, "Si–B": 1, "B–N": 2}}, "neighbours_Å": "N 2.11, N 2.54", "guest's_Bader_charge_e": 1.23, "cell's_moment_μB": 0, "film's_strain_energy_eV": -1.29, "atoms_within_3.6_Å_of_the_guest_xyz": "N -0.40 0.03 2.07; N 1.45 2.07 -0.20; N -0.81 2.05 -1.72; N -2.14 -1.73 0.80; H -2.78 -1.17 0.25; N 2.81 -0.42 -1.05; H 2.07 -1.60 1.55; N 1.52 0.67 -2.60; Si -1.62 -1.18 2.38; B 2.03 -0.66 -2.27; Si 2.52 1.33 -1.32; H 1.57 2.14 1.71; Si -0.03 1.08 -3.05; Si 0.38 3.20 -0.88; Si 0.46 0.87 3.32; N 2.54 -2.30 0.99"}, "highest_top": {"distance_from_the_lowest_site_Å": 5.7, "film's_bonds_changed_since_then": "none", "neighbours_Å": "N 2.35, N 2.52", "guest's_Bader_charge_e": 1.31, "cell's_moment_μB": 0, "lowest_empty_level": {"over_the_film's_valence_edge_eV": 1.29, "share_on_the_guest": 0.65}, "film's_strain_energy_eV": -0.59, "atoms_within_3.6_Å_of_the_guest_xyz": "N -0.42 1.17 -1.99; N 1.74 0.65 1.71; H 0.95 0.72 2.36; B -0.87 0.03 -2.87; B -1.10 2.41 -1.44; N -0.36 2.99 -0.30; N 0.02 -1.13 -2.86; N -1.03 -2.72 -1.34; B -0.07 -2.52 -2.43; N 2.31 -2.27 1.55"}, "hops": [{"top_eV": 0.89, "neighbours_at_the_top_Å": "N 2.11, N 2.59, N 2.63", "next_site_eV": 0.64, "neighbours_there_Å": "N 2.11, N 2.56, Si 2.78", "guest_moves_Å": 2.2, "film's_largest_move_Å": 0.5, "lesser_sites_passed": 1}, {"top_eV": 1.96, "neighbours_at_the_top_Å": "N 2.48, N 2.48, N 2.58", "next_site_eV": 1.8, "neighbours_there_Å": "N 2.46, N 2.46, N 2.59", "guest_moves_Å": 2.7, "film's_largest_move_Å": 1.5, "lesser_sites_passed": 1}, {"neighbours_at_the_top_Å": "N 2.35, N 2.52", "next_site_eV": 2.02, "neighbours_there_Å": "N 2.43, N 2.46, N 2.53", "guest_moves_Å": 3.2, "film's_largest_move_Å": 1.1, "lesser_sites_passed": 1}, {"top_eV": 2.2, "neighbours_at_the_top_Å": "N 2.35, N 2.55", "next_site_eV": 0.85, "neighbours_there_Å": "C 2.37, N 2.44, N 2.52", "guest_moves_Å": 3.1, "film's_largest_move_Å": 1.9}, {"top_eV": 1.81, "neighbours_at_the_top_Å": "N 2.27, N 2.62", "next_site_eV": 1.25, "neighbours_there_Å": "N 2.16, N 2.21, N 2.48", "guest_moves_Å": 3.3, "film's_largest_move_Å": 1.2}, {"top_eV": 1.74, "neighbours_at_the_top_Å": "N 2.13, N 2.30", "next_site_eV": 0.05, "neighbours_there_Å": "N 2.11, N 2.52", "guest_moves_Å": 3.7, "film's_largest_move_Å": 1.2, "lesser_sites_passed": 1}], "film's_bonds_changed_at_the_end": "none", "lasting_change_in_the_film_eV": -0.32}}, "cell 3": {"search": "12 paths that a learned potential proposed, 911 pulls (104 of them drawing together atoms of the film that had lost a bond) and 27 bands met 106 sites and 49 converged saddles, in 26,513 force calls, of which the last 14,203 gained little or nothing.", "r²SCAN": {"lowest_site": {"film's_bonds_changed": {"broken": {"Si–N": 1, "N–H": 1}, "made": {"Si–H": 1}}, "neighbours_Å": "N 2.13, N 2.43", "guest's_Bader_charge_e": 1.26, "cell's_moment_μB": 0, "film's_strain_energy_eV": 3.68, "atoms_within_3.6_Å_of_the_guest_xyz": "N 1.47 1.37 0.70; N -1.39 0.14 1.98; N 2.35 -1.22 0.55; H -1.01 -0.70 2.42; N -2.65 -1.02 -0.19; Si 2.93 0.58 0.39; B -2.00 -2.21 -0.58; B -2.79 -0.39 1.31; N -1.18 -2.88 0.42; H -1.97 2.69 0.79; Si 1.26 2.73 1.67; B 2.11 -2.27 1.63; B 0.11 -3.53 0.20"}, "highest_top": {"distance_from_the_lowest_site_Å": 8.0, "film's_bonds_changed_since_then": "none", "neighbours_Å": "N 2.32, N 2.32, N 2.54", "guest's_Bader_charge_e": 1.29, "cell's_moment_μB": 0, "lowest_empty_level": {"over_the_film's_valence_edge_eV": 1.45, "share_on_the_guest": 0.5}, "film's_strain_energy_eV": 4.77, "atoms_within_3.6_Å_of_the_guest_xyz": "N -1.17 1.55 -1.27; N 0.68 2.16 0.52; H 1.02 2.05 -0.48; N -0.88 -2.37 -0.25; H -0.48 1.73 -2.02; B 0.52 -2.84 -0.47; Si -0.85 2.96 -0.16; B 2.41 -0.93 -1.72; B -3.09 0.02 0.39; C 1.36 -2.16 -1.82; N 3.16 -0.81 -0.52; N -3.15 -0.10 -1.08; N -2.88 -1.18 1.23; N -0.93 -1.53 -2.85; B -2.51 0.98 -2.02; Si -1.96 -2.65 1.03"}, "hops": [{"top_eV": 1.87, "neighbours_at_the_top_Å": "N 2.09", "next_site_eV": 1.17, "neighbours_there_Å": "N 2.19, N 2.24, N 2.48", "guest_moves_Å": 4.0, "film's_largest_move_Å": 2.2, "lesser_sites_passed": 1}, {"top_eV": 2.71, "neighbours_at_the_top_Å": "N 2.22, N 2.33, N 2.45", "next_site_eV": 2.48, "neighbours_there_Å": "N 2.23, N 2.39, N 2.44", "guest_moves_Å": 1.9, "film's_largest_move_Å": 2.4, "lesser_sites_passed": 1}, {"top_eV": 2.95, "neighbours_at_the_top_Å": "N 2.32, N 2.32, N 2.54", "next_site_eV": 0.92, "neighbours_there_Å": "N 2.17, N 2.27, B 2.56, N 2.60", "guest_moves_Å": 4.8, "film's_largest_move_Å": 1.7, "lesser_sites_passed": 1}, {"top_eV": 1.28, "neighbours_at_the_top_Å": "N 2.20, N 2.20, N 2.62", "next_site_eV": 0.69, "neighbours_there_Å": "N 2.15, N 2.41, N 2.55", "guest_moves_Å": 1.9, "film's_largest_move_Å": 0.3}], "film's_bonds_changed_at_the_end": "none", "lasting_change_in_the_film_eV": 0.0}}}, "doubts": ["Some of these results are doubtful; see the notes after them."], "notes_on_the_results": {"doubts": ["At the lowest site in cell 1, the guest binds to or undoes a flaw of the cell's own (B with 2 bonds, N with 4 bonds), which may hold some of the charge, and may be rarer in a real film.", "At the lowest site in cell 3, the guest binds to or undoes a flaw of the cell's own (N with 4 bonds), which may hold some of the charge, and may be rarer in a real film."]}, "run_times": ["further relaxations at one charge, in r²SCAN at the searches' cutoff, in our DFT code, 3 runs (125 atoms): 686 to 1,845 s each on 8 vCPUs (AMD EPYC, AMD EPYC 9755).", "a stretch of the search for hops, in r²SCAN at the searches' cutoff, in our DFT code, 9 runs (125 atoms): 1,236 to 7,826 s each on 16 vCPUs (AMD EPYC, AMD EPYC 9755, Intel Xeon, Intel Xeon 6975P-C, Intel Xeon Platinum 8375C).", "bands that could complete a lower chain, in r²SCAN at the searches' cutoff, in our DFT code, 2 runs (125 atoms): 32 to 43 s each on one H100.", "a stretch of the search for hops, in r²SCAN at the searches' cutoff, in our DFT code, 4 runs (125 atoms): 466 to 1,773 s each on one H100.", "single points in r²SCAN, with the search for lower states, in our DFT code, 13 runs (124 to 125 atoms): 107 to 774 s each on 8 vCPUs (AMD EPYC 9755, Intel Xeon).", "single points in r²SCAN, then r²SCAN+rVV10, then PBEsol, with the search for lower states, in our DFT code, 8 runs (125 atoms): 111 to 341 s each on 8 vCPUs (AMD EPYC, AMD EPYC 9755, Intel Xeon).", "single points in HSE06, then DD-PBE0, with the search for lower states, in our DFT code, 8 runs (125 atoms): 28 to 44 s each on one H100.", "relaxations of the film with the guest taken out, in r²SCAN at the searches' cutoff, in our DFT code, 4 runs (124 atoms): 253 to 676 s each on 4 vCPUs (AMD EPYC, AMD EPYC 9755).", "searches for saddles and their ends with a learned potential, and not DFT, 4 runs (125 atoms): 288 to 396 s each on one shared H100.", "saddles from proposed paths, in r²SCAN at the searches' cutoff, in our DFT code, 2 runs (125 atoms): 6,821 to 16,386 s each on 8 vCPUs (Intel Xeon)."]}